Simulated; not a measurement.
{"formula": "LaYIn2", "space_group": "P4/mmm", "property": "relaxed structure and formation energy", "method": {"name": "r²SCAN", "program": "dft", "known_error": "On alloys and other crystals with few anions or none in our tests, it missed measured formation enthalpies by 0.05 eV per atom and volumes by 1.5% on average. Its competing phases and elements may have used any of our builds. Put on one zero, their energies agreed within 0.13 meV per atom in nine of ten, but about one magnetic run in fifty ended in another state."}, "notes": ["DFT took every step of the relaxation. No distortion of lower symmetry was looked for, except any that an order of spins or orbitals brings, so the crystal may be unstable against one.", "The hull is built from a list of measured and predicted phases of these elements, in the same method. Most of those were relaxed by a learned potential and then loosely by DFT, which in a few left the potential's cell as it was.", "In our tests the cohesive energies of 22 transition metals missed by 0.4 eV per atom on average, and a compound carries its elements' errors in proportion.", "The states at the Fermi level are averaged over about 0.1 eV.", "The formation energy is relative to double hcp La, hcp Y (ferromagnetic in r²SCAN, unlike the real metal; the moments lower that metal by about 40 meV per Y atom) and tetragonal In."], "structure": {"cell": {"a": 5.454, "c": 3.887}, "sites": [["La", "1a", 0, 0, 0], ["Y", "1c", 0.5, 0.5, 0], ["In", "2e", 0, 0.5, 0.5]], "relaxed_in": "r²SCAN", "before_relaxation": {"source": "a calculated one from the Alexandria database", "space_group": "P4/mmm", "cell": {"a": 5.471, "c": 3.869}, "sites": [["La", "1a", 0, 0, 0], ["Y", "1c", 0.5, 0.5, 0], ["In", "2e", 0, 0.5, 0.5]]}}, "values": {"formation_energy_eV_per_atom": -0.587, "energy_above_hull_meV_per_atom": 62, "cohesive_energy_eV_per_atom": 3.8, "band_gap_eV": 0.0, "states_at_fermi_level_per_eV_per_atom": 0.51, "unenhanced_sommerfeld_coefficient_mJ_per_K2_per_mol_of_atoms": 1.21, "density_g_per_cm3": 6.57, "volume_Å3_per_atom": 28.91, "magnetic_order": "none", "dimensions_of_bonding": 3, "is_polar": false, "nearest_neighbours_Å": {"La–In": 3.35, "Y–In": 3.35}, "neighbours": {"La": "8 In at 3.35 Å, 4 Y at 3.86 Å and 2 La at 3.89 Å", "Y": "8 In at 3.35 Å, 4 La at 3.86 Å and 2 Y at 3.89 Å", "In": "4 La at 3.35 Å and 4 Y at 3.35 Å"}, "shortest_distances_of_other_pairs_Å": {"In–In": 3.86}, "lowest_mixture_of_other_formulas": [{"formula": "La2Y3In4", "space_group": "P2_1/c", "share_of_atoms": 0.643, "formation_energy_eV_per_atom": -0.635, "structure_is_by_analogy": true}, {"formula": "La3In5", "space_group": "Cmcm", "share_of_atoms": 0.286, "formation_energy_eV_per_atom": -0.686, "structure_is_by_analogy": true}, {"formula": "YIn", "space_group": "Cmcm", "share_of_atoms": 0.071, "formation_energy_eV_per_atom": -0.621, "structure_is_by_analogy": true}], "energy_above_that_mixture_meV_per_atom": 62, "lower_form_from_a_second_start": {"space_group": "P4/mmm", "cell": {"a": 5.048, "c": 4.504}, "sites": [["La", "1a", 0, 0, 0], ["Y", "1c", 0.5, 0.5, 0], ["In", "2e", 0, 0.5, 0.5]]}}, "notes_on_the_results": {"notes": ["Started from a learned potential's guess instead, DFT relaxes the crystal into another form, with space group P4/mmm and 28.70 Å³ per atom, which is 10 meV per atom lower. That form is antiferromagnetic, with moments of up to 0.20 μB within atomic spheres.", "Neighbours in that form: La has 8 In at 3.38 Å and 4 Y at 3.57 Å [cuboctahedron]. Y has 8 In at 3.38 Å and 4 La at 3.57 Å [cuboctahedron]. In has 4 La at 3.38 Å, 4 Y at 3.38 Å and 4 In at 3.57 Å [cuboctahedron].", "The other values and the later notes are of the crystal, and not of that form.", "Another structure of this formula, one built by analogy with a form of LaHoIn₂, in space group Fm-3m, lies 34 meV per atom below the crystal. That structure has a formation energy of −0.620 eV per atom and 28.9 Å³ per atom, and is listed with 4 atoms in its primitive cell. On its own mesh of k-points, that structure's gap is zero in r²SCAN.", "The YIn in the mixture lies 17 meV per atom below a measured form, which is in space group Pm-3m (COD 1539397).", "No lower state came from starting with parallel or opposed spins."]}, "run_times": {"relaxation_and_ground_state": ["The learned potential PET-MAD, first guess at the structure, which DFT may not use (4 atoms): 12 s on 4 vCPUs (AMD EPYC).", "r²SCAN single point, 19 runs: from 6 s (4 atoms, 384 k-points, light settings) to 24 s (8 atoms, 144 k-points, spin-polarised, light settings) on 4 vCPUs (Intel Xeon), summing to 4.2 min.", "r²SCAN single point (8 atoms, 968 k-points, spin-polarised): 14 s on 16 vCPUs (Intel Xeon).", "r²SCAN relaxation, 3 runs (4 atoms): from 12 s (175 k-points, 2 steps) to 42 s (320 k-points, spin-polarised, 4 steps) on 4 vCPUs (Intel Xeon), summing to 69 s.", "r²SCAN relaxation, 3 runs (5 steps): from 17 s (4 atoms, 1,782 k-points) to 45 s (8 atoms, 968 k-points, spin-polarised) on 16 vCPUs (Intel Xeon), summing to 87 s.", "r²SCAN single point with band energies (4 atoms, 350 k-points, bands at 194 k-points): 15 s on 4 vCPUs (Intel Xeon).", "Together these used 50 vCPU-minutes."]}}